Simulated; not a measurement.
{"step": "CHCC(O)CHCHCC* → CCCHCHCO* + CHC*", "face": "Rh(100)", "about": "Part of a network of reactions for the thermal atomic layer deposition of Rh on itself. The slab was cut from the crystal at rev-vdW-DF2's lattice (a = 3.811 Å), and is 7.6 Å thick, with its lowest 60% of atoms held. In rev-vdW-DF2 its surface energy is 14% above that of the lowest face that was tried, (111). In rev-vdW-DF2's tests of this slab with Cl, CO and an adatom, a finer k-mesh than the energies' moved an energy of adsorption by up to 0.01 eV (0.6%), a wider cell (where the site was the same) by 0.007 eV (0.4%), and more held layers by 0.02 eV (1.1%), where the percentages are of those energies' mean size.", "method": "Plane-wave PAW DFT in our DFT code. rev-vdW-DF2 made the structures and vibrations, from starts that learned potentials proposed, and r²SCAN+rVV10, optB88-vdW and RPBE are single points on those structures. optB88-vdW is close kin to rev-vdW-DF2, so their agreement shows little, and RPBE has no dispersion, so it binds large fragments too weakly. A star marks what is adsorbed. Each fragment is alone in its cell on a clean face, where a film that grows is crowded and rough. Energies are electronic, with no zero-point energy unless they say so. The slab is Rh80, with its lowest 48 atoms held, in a cell of 1.16 nm² by 25 Å, with a dipole correction. Its k-mesh is 2×2 shifted for structures and 3×3 for energies, which are extrapolated from a Gaussian smearing of 0.2 eV. Each energy had a search for lower electronic states. rev-vdW-DF2's also tested for a magnet, and the other methods have spin only where it found one. Wavenumbers are with the slab held still, so by the reduced mass the stretch of a bond to one of its atoms is too low, by up to about half where that atom is much the lighter. Reactants and products are each at their lowest found, and apart, from runs that aren't among those timed here. Atoms count as bonded within 1.22 times the sum of their covalent radii plus 0.1 Å, and hollows of different stacking aren't told apart.", "search": "The learned potential PET-MAD began 18 scans and 40 guesses with the bonds half made, and refined the lowest, which it also tried at 24 other places. Another learned potential climbed from 32 copies of the lowest tops. DFT tried 3 of the lowest paths, and a lower one may exist. Moves between sites and conformers are taken to be faster than the step. One calculator jumped between all these structures, which is the likely cause of any warning on its trajectory's energy.", "known_errors": ["Against 15 barriers of small molecules on Ru, Rh, Ir and NiAl, derived from measurements (three are those of functionals that match molecular beams, one of them RPBE), the mean absolute error was 0.41 eV (46% of the mean size) in rev-vdW-DF2, 0.50 (55%) in r²SCAN+rVV10, 0.35 (39%) in optB88-vdW and 0.16 (18%) in RPBE. On average rev-vdW-DF2 put the 7 from the gas 0.56 eV (77%) too low, the 5 splittings on the surface 0.29 eV (31%) too low and the 3 recombinations 0.28 eV (22%) too high. In rev-vdW-DF2, 29 differences between them of over 0.2 eV (0.87 on average) were 58% off, and 86% had the right sign. So rev-vdW-DF2 missed our pass mark (0.2 eV and 25%, with differences under 50% off and 85% right in sign). RPBE met it. Trends between faces are barely tested. No measured case had a halogen, a precursor or a large ligand, or was on Mo or a silicide.", "A random 162 steps were searched again on PET-MAD alone, about three times as hard and from another seed. In rev-vdW-DF2 its top was over 0.1 eV lower (about 14% of a typical barrier) in 24, and that much higher in 11. Only 10 of the lower ones were converged saddles that lead to the products, and those were at most 0.5 eV lower.", "As a test of the program alone, VASP made r²SCAN+rVV10 single points on the same structures for 1099 steps of smaller fragments without spin. Its barriers differed from our DFT code's by a mean 0.004 eV (0.6% of their mean size), and by at most 0.03."], "outcome": "The top is a saddle that was converged on DFT's forces, with a negative curvature along its mode. DFT relaxations from its two sides gave the structures before and after it. Those could stop at 0.05 eV/Å, so either may be a shelf and no true minimum.", "top_above_the_reactants_eV": {"rev-vdW-DF2": 0.77, "r²SCAN+rVV10": 0.79, "optB88-vdW": 0.79, "RPBE": 0.8, "range": "0.03 eV, 4% of their mean size (0.02 eV without RPBE)"}, "reaction_energy_eV": {"rev-vdW-DF2": -0.63, "r²SCAN+rVV10": -0.86, "optB88-vdW": -0.54, "RPBE": -0.41, "range": "0.45 eV, 74% of their mean size (0.32 eV without RPBE)", "signs": "agree"}, "rates": {"about": "By transition-state theory, at kT/h over the highest in free energy of the top and the two sides, with no tunnelling, diffusion or count of equivalent paths. Where two fragments meet, a constant is per site, and is to be multiplied by both coverages. The adsorbate's atoms vibrate harmonically on a rigid slab, with imaginary modes and those under 50 cm⁻¹ raised to that, which understates the entropy of what is loosely bound.", "°C": [200, 300, 400], "forward": {"rev-vdW-DF2_zero_point_change_to_the_top_eV": -0.08, "rev-vdW-DF2_prefactor_over_the_top_at_300_°C_per_s": "1.3e+13", "log10_rate_constant_per_s": {"rev-vdW-DF2": [5.7, 7.1, 8.0], "r²SCAN+rVV10": [5.4, 6.8, 7.8], "optB88-vdW": [5.4, 6.8, 7.8], "RPBE": [5.3, 6.8, 7.8], "range": [0.4, 0.3, 0.2], "range_without_RPBE": [0.3, 0.3, 0.2]}}, "backward": {"rev-vdW-DF2_zero_point_change_to_the_top_eV": 0.0, "rev-vdW-DF2_prefactor_over_the_top_at_300_°C_per_s": "1.3e+13", "log10_rate_constant_per_s": {"rev-vdW-DF2": [-1.7, 0.9, 2.7], "r²SCAN+rVV10": [-4.5, -1.4, 0.8], "optB88-vdW": [-1.1, 1.4, 3.2], "RPBE": [0.2, 2.5, 4.1], "range": [4.7, 3.9, 3.3], "range_without_RPBE": [3.4, 2.8, 2.4]}}}, "in_rev-vdW-DF2": {"apart": {"CHCC(O)CHCHCC*": "C to 4 Rh; C to 2 Rh (×3); C to 1 Rh (×3)", "CHC*": "C to 4 Rh; C to 2 Rh", "CCCHCHCO*": "C to 4 Rh; C to 2 Rh (×2); C to 1 Rh (×2); O to 2 Rh"}, "along_the_path": {"before": {"eV_against_the_top_on_the_structures_mesh": -0.74, "parting_C7–C9_Å": 1.5, "bonded": "C to 4 Rh; C to 2 Rh (×3); C to 1 Rh (×3)"}, "top": {"eV_against_the_top_on_the_structures_mesh": 0.0, "parting_C7–C9_Å": 1.95, "bonded": "C to 4 Rh; C to 2 Rh (×2); C to 1 Rh (×3); C to 3 Rh"}, "after": {"eV_against_the_top_on_the_structures_mesh": -1.16, "parting_C7–C9_Å": 3.21, "bonded": "C to 4 Rh (×2); C to 2 Rh (×3); C to 1 Rh (×2); O to 2 Rh"}}, "at_the_top": {"bonds_to_the_slab_Å": {"C1–Rh(s)": [1.97, 1.98, 2.45, 2.45], "C2–Rh(s)": [2.02, 2.1], "C3–Rh(s)": [2.21], "C5–Rh(s)": [2.23], "C7–Rh(s)": [2.15], "C9–Rh(s)": [2.0, 2.0, 2.49], "C10–Rh(s)": [2.07, 2.08]}, "own_bonds_Å": {"C1–C2": 1.39, "C2–C3": 1.42, "C3–C5": 1.46, "C5–C7": 1.49, "C7–O8": 1.21, "C9–C10": 1.39}, "bader_charge_e": -0.97, "bader_charges_e": {"C1": -0.26, "C2": -0.24, "C3": -0.02, "C5": -0.08, "C7": 0.9, "O8": -1.05, "C9": -0.25, "C10": -0.22}, "work_function_eV": {"clean": 5.37, "with_it": 5.15}, "d_band_centre_of_the_bonded_atoms_when_clean_eV": -1.69, "largest_move_of_a_slab_atom_Å": 0.19, "wavenumbers_cm-1": "513i 93 117 177 260 300 313 334 357 402 419 435 471 477 500 517 547 658 668 778 830 888 918 976 1117 1228 1270 1281 1438 1647 2996 3024 3064", "structure_Å": "C1 0.00 0.00 1.11; C2 0.05 -1.32 1.54; C3 -0.79 -2.32 2.10; H4 -1.60 -2.01 2.77; C5 -0.47 -3.75 2.10; H6 -1.08 -4.34 2.79; C7 0.94 -4.24 2.15; O8 1.41 -4.99 2.98; C9 2.30 -3.17 1.25; C10 3.64 -3.07 1.59; H11 4.11 -3.10 2.58; Rh(s) -1.40 -1.72 0.07; Rh(s) -1.34 1.03 0.10; Rh(s) 1.47 -1.72 0.17; Rh(s) 1.39 0.99 0.11; Rh(s) -1.28 -4.38 0.12; Rh(s) 1.36 -4.48 0.06; Rh(s) 4.11 -4.41 0.07; Rh(s) 4.13 -1.71 0.10"}}, "run_times": ["a search for a fragment's poses with the learned potential PET-MAD (91 atoms): 1,180 s on 16 vCPUs (Intel Xeon).", "a search for a step's saddles with the learned potential PET-MAD (91 atoms): 1,245 s on 16 vCPUs (Intel Xeon).", "rev-vdW-DF2 search for a saddle and its ends in our DFT code, with the learned potential PET-MAD choosing the steps (91 atoms): 891 s on 16 vCPUs (AMD EPYC).", "rev-vdW-DF2 relaxation of a slab in our DFT code (80 atoms): 67 s on 16 vCPUs (Intel Xeon).", "rev-vdW-DF2 single point on a slab in our DFT code, with a search for lower electronic states, 3 runs (80 to 91 atoms): 36 to 527 s each on 16 vCPUs (AMD EPYC).", "r²SCAN+rVV10 single point on a slab in our DFT code, with a search for lower electronic states, 2 runs (80 to 91 atoms): 157 to 247 s each on 16 vCPUs (AMD EPYC).", "optB88-vdW single point on a slab in our DFT code, with a search for lower electronic states, 2 runs (80 to 91 atoms): 123 to 129 s each on 16 vCPUs (Intel Xeon).", "RPBE single point on a slab in our DFT code, with a search for lower electronic states, 2 runs (80 to 91 atoms): 153 to 171 s each on 16 vCPUs (Intel Xeon).", "searches for saddles and their ends with a learned potential, and not DFT (91 atoms): 9 s on one shared H100.", "rev-vdW-DF2 force constants of an adsorbate by finite differences in our DFT code, 2 runs (91 atoms): 883 to 1,253 s each on 16 vCPUs (Intel Xeon)."]}